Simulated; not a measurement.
{"formula": "Ni2CrTi3(PO4)6", "space_group": "R3", "property": "effective masses", "method": {"name": "r²SCAN+U without spin–orbit coupling or phonons, as the bare bands' conductivity masses, averaged over each edge's carriers at 300 K", "program": "The DFT code and BoltzTraP2 26.3.1"}, "notes": ["A carrier's mass is the harmonic mean over directions.", "The distance to the next band is the least at one k-point, among the states within 0.1 eV of the edge.", "A density-of-states mass is that of one band with both spins which would hold as many carriers.", "The moments are held in their order, which a real crystal may have lost at 300 K. Another order, even of nearly the same energy, can halve or double a heavy mass.", "Values are capped at 50 mₑ. A heavier mass is only rough, and the interpolation's noise can make it far too light.", "These masses can depend strongly on the U, and with the same U two codes differed by a quarter in one of our tests. Real carriers in such a crystal may hop as small polarons, which are left out.", "Coordinates of k are in the reciprocal axes of the conventional cell.", "The remaining notes are on the crystal's structure and ground state.", "In our tests on oxides, the gap in r²SCAN with a U missed measured ones by 0.5 eV on average, and was about as often too wide as too narrow.", "r²SCAN+U can choose the wrong magnetic order, or give one to a crystal that really has none."], "caution": "Some of these results are doubtful; see the notes after them.", "values": {"electron_mass_mₑ": 33, "electron_masses_by_direction_mₑ": {"in the ab plane": "over 50", "along c": 19}, "electron_density_of_states_mass_mₑ": 7.6, "effective_density_of_conduction_states_at_300_K_per_cm3": 5.2e+20, "conduction_bottom_at": "zone-boundary point k = (0, 0, 1.5)", "distance_to_the_next_conduction_band_of_its_spin_eV": 0.14, "distance_to_the_conduction_bottom_of_the_other_spin_eV": 0.19, "hole_mass_mₑ": "over 50", "hole_masses_by_direction_mₑ": {"in the ab plane": "over 50", "along c": 38}, "hole_density_of_states_mass_mₑ": 12, "effective_density_of_valence_states_at_300_K_per_cm3": 1.1e+21, "valence_top_at": "zone-boundary point k = (0, 0, 1.5)", "distance_to_the_next_valence_band_of_its_spin_eV": 2.58, "distance_to_the_valence_top_of_the_other_spin_eV": 2.0}, "structure": {"cell": {"a": 8.557, "c": 20.362}, "sites": [["Ni", "3a", 0, 0, -0.0002], ["Ni", "3a", 0, 0, 0.4987], ["Cr", "3a", 0, 0, 0.6388], ["Ti", "3a", 0, 0, 0.1448], ["Ti", "3a", 0, 0, 0.3579], ["Ti", "3a", 0, 0, 0.8545], ["P", "9b", 0.0037, 0.2946, 0.7476], ["P", "9b", 0.001, 0.7022, 0.2508], ["O", "9b", 0.0056, 0.8001, 0.3127], ["O", "9b", 0.0184, 0.1967, 0.8088], ["O", "9b", 0.0114, 0.8338, 0.9231], ["O", "9b", 0.0218, 0.1901, 0.4261], ["O", "9b", 0.1364, 0.4717, 0.3528], ["O", "9b", 0.1481, 0.677, 0.857], ["O", "9b", 0.1698, 0.4878, 0.7424], ["O", "9b", 0.1688, 0.6837, 0.2393]], "relaxed_in": "r²SCAN+U (U = 2.4 eV on Ni, 1 eV on Cr and 1.4 eV on Ti)", "starting_structure": "a calculated one from the Materials Project"}, "ground_state": {"method": "r²SCAN+U", "program": "dft", "energy_above_hull_meV_per_atom": 16, "magnetic_order": "ferrimagnetic", "kind_of_order_is_decided_in_this_method": false}, "notes_on_the_results": {"notes": ["Electrons, whose edge lies at the zone-boundary point k = (0, 0, 1.5): 55 mₑ in the ab plane and 18.6 along c, with a harmonic mean of 33.2. Their density-of-states mass, that of one band with both spins which would hold as many carriers as all their valleys do, is 7.58 mₑ. At the edge's own wavevector, the next band of its spin lies 0.24 eV higher. Among the states within 0.1 eV of the edge, that vertical distance falls to about 0.14 eV. The other spin's edge lies about 0.19 eV higher.", "Holes, whose edge lies at the zone-boundary point k = (0, 0, 1.5): 140 mₑ in the ab plane and 38.4 along c, with a harmonic mean of 74. Their density-of-states mass, that of one band with both spins which would hold as many carriers as all their valleys do, is 12.4 mₑ. At the edge's own wavevector, the next band of its spin lies 2.65 eV lower. Among the states within 0.1 eV of the edge, that vertical distance falls to about 2.58 eV. The other spin's edge lies about 2.00 eV lower.", "The gap of these bands, 0.65 eV, is well under HSE06's, 1.45, but HSE06 can overstate the gaps of such compounds, so either may be the nearer.", "The remaining notes are on the crystal's structure and ground state.", "The lowest calculated mixture of competing phases rests on the fitted energy of Ni, with which that metal's compounds are usually off by 0.1 eV for each of its atoms, and seldom by over 0.3. Alloys and other metal-rich compounds of Ni are left out in r²SCAN+U, and one of them might lower the mixture.", "The magnetic order is undecided, since the lowest states are too close to rank with confidence.", "The gap depends on the order: in r²SCAN+U and on the same k-points, another state, with opposed spins and no net moment, has a gap that is 0.05 eV wider."], "on_the_method": {"known_error": "We have no test on magnets or on bands as narrow as its electrons' and holes', whose masses depend strongly on the functional and the U, and whose real carriers often hop as small polarons."}}, "run_times": {"this_property": ["r²SCAN+U single point with band energies, 4 runs (36 atoms, 98 k-points, spin-polarised): from 47 s (bands at 23 k-points) to 6.2 min (bands at 320 k-points) on 16 vCPUs (AMD EPYC), summing to 13 min.", "BoltzTraP2, band interpolation and Boltzmann transport (36 atoms, 15 bands, 40 irreducible k-points): 4 s on 4 vCPUs (AMD EPYC).", "Together these used 3.5 vCPU-hours."]}}